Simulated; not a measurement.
{"formula": "Sc5GeSe5", "space_group": "C2/m", "property": "plasma frequency and Fermi velocity", "method": {"name": "r²SCAN", "program": "The DFT code and BoltzTraP2 26.3.1", "known_error": "In our tests on 28 metals, its plasma frequencies missed the measured ones by 13% in the median and were mostly too high, most of all in the magnets Fe and FeSn, at 1.7 and 2.6 times the measured."}, "notes": ["BoltzTraP2 interpolated the bands from 4730 irreducible k-points. The sums over the Fermi surface are at 300 K, without spin–orbit coupling. The plasma frequency is Drude's, unscreened. All electrons are taken to have one mean free path λ, which isn't calculated. Correlations that make electrons heavier are left out."], "structure": {"cell": {"a": 12.214, "b": 5.449, "c": 7.696, "beta": 108.43}, "sites": [["Sc", "2a", 0, 0, 0], ["Sc", "4i", 0.3383, 0, 0.6698], ["Sc", "4i", 0.3407, 0, 0.1707], ["Ge", "2b", 0, 0.5, 0], ["Se", "2d", 0, 0.5, 0.5], ["Se", "4i", 0.1699, 0, 0.3341], ["Se", "4i", 0.1697, 0, 0.8365]], "relaxed_in": "r²SCAN", "starting_structure": "a calculated one from the Alexandria database"}, "values": {"plasma_frequency_eV": 2.77, "rms_fermi_velocity_1e5_m_per_s": 5.28, "resistivity_times_mean_free_path_1e-16_ohm_m2": 34.4, "lowest_plasma_frequency_eV": 2.56, "highest_plasma_frequency_eV": 3.05, "resistivity_times_mean_free_path_along_best_axis_1e-16_ohm_m2": 28.9, "resistivity_times_mean_free_path_along_worst_axis_1e-16_ohm_m2": 40.4}, "ground_state": {"method": "r²SCAN", "program": "dft", "energy_above_hull_meV_per_atom": 0, "magnetic_order": "none"}, "notes_on_the_results": {"notes": ["The plasma frequency is 3.05 eV along b, 2.68 at 22° from the normal to the ab plane and 2.56 at 5° from [10−1], with a root mean square of 2.77. On their own k-mesh, these sums have 0.23 states per eV and atom at the Fermi level.", "The resistivity times λ is 28.9 × 10⁻¹⁶ Ω m² along b, 36.0 at 18° from [101] and 40.4 at 8° from [10−1], with a harmonic mean of 34.4."]}, "run_times": {"this_property": ["r²SCAN single point with band energies, 11 runs (11 atoms, 200 k-points): from 9 s (bands at 86 k-points) to 64 s (bands at 1,829 k-points) on 16 vCPUs (AMD EPYC), summing to 5.9 min.", "BoltzTraP2, band interpolation and Boltzmann transport, 4 runs (11 atoms, 4 bands): from 3 s (86 irreducible k-points) to 13 s (1,829 irreducible k-points) on 4 vCPUs (AMD EPYC), summing to 22 s.", "BoltzTraP2, band interpolation and Boltzmann transport (11 atoms, 4 bands, 4,730 irreducible k-points): 52 s on 32 vCPUs (AMD EPYC).", "Together these used 2.1 vCPU-hours."]}}